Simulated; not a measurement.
{"formula": "RhTe6Cl3", "space_group": "R-3c", "property": "effective masses", "method": {"name": "r²SCAN+rVV10 without spin–orbit coupling or phonons, as the bare bands' conductivity masses, averaged over each edge's carriers at 300 K", "program": "The DFT code and BoltzTraP2 26.3.1", "known_error": "We have no test on the edges of a gap that may lie between d levels, whose masses depend strongly on the functional."}, "notes": ["A carrier's mass is the harmonic mean over directions.", "The distance to the next band is the least at one k-point, among the states within 0.1 eV of the edge.", "Spin–orbit coupling on its heavy atoms can change the masses markedly.", "Spin–orbit coupling splits a degenerate valence top, and can make the holes' density-of-states mass lighter.", "Coordinates of k are in the reciprocal axes of the conventional cell.", "The remaining notes are on the crystal's structure and ground state.", "In our tests on compounds of Rh, Ir, Pd, Pt or Au with oxygen or a halogen, the gap in r²SCAN+rVV10 was typically 30 to 50% narrower than HSE06's, which may itself be too wide.", "With spin–orbit coupling a gap in r²SCAN+rVV10 is usually too narrow, so it needn't be nearer the real one than the gap without."], "caution": "The crystal's structure or ground state is in some doubt; see the notes after the results.", "structure": {"cell": {"a": 14.403, "c": 9.692}, "sites": [["Rh", "6a", 0, 0, 0.25], ["Te", "36f", 0.0782, 0.1766, 0.0941], ["Cl", "18e", 0.7318, 0, 0.25]], "relaxed_in": "r²SCAN+rVV10", "starting_structure": "a calculated one from the Materials Project"}, "values": {"electron_mass_mₑ": 0.96, "electron_masses_by_direction_mₑ": {"in the ab plane": 1.4, "along c": 0.58}, "electron_density_of_states_mass_mₑ": 2.9, "effective_density_of_conduction_states_at_300_K_per_cm3": 1.2e+20, "conduction_bottom_at": "zone-boundary point k = (0.5, 0.5, 0)", "distance_to_the_next_conduction_band_eV": 0.0, "hole_mass_mₑ": 0.64, "hole_masses_by_direction_mₑ": {"in the ab plane": 0.56, "along c": 0.87}, "hole_density_of_states_mass_mₑ": 1.1, "effective_density_of_valence_states_at_300_K_per_cm3": 2.9e+19, "valence_top_at": "Γ", "distance_to_the_next_valence_band_eV": 0.0}, "ground_state": {"method": "r²SCAN+rVV10", "program": "dft", "energy_above_hull_meV_per_atom": 0, "magnetic_order": "none"}, "notes_on_the_results": {"notes": ["Two bands meet at the valence top, to within 5 meV.", "The remaining notes are on the crystal's structure and ground state.", "The ground state's band edges weren't searched for again with spin–orbit coupling, so its gap with that may be too wide."]}, "run_times": {"this_property": ["r²SCAN+rVV10 single point with band energies, 6 runs (20 atoms, 3×3×3 k-mesh): from 11 s (bands at 19 k-points) to 67 s (bands at 320 k-points) on 16 vCPUs (AMD EPYC), summing to 4.6 min.", "BoltzTraP2, band interpolation and Boltzmann transport (20 atoms, 9 bands, 630 irreducible k-points): 14 s on 4 vCPUs (Intel Xeon).", "Together these used 75 vCPU-minutes."]}}